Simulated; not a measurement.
{"property": "adsorption energy beyond DFT", "adsorbate": "SiH4", "adsorbate_name": "silane", "adsorbate_formula": "H4Si", "surface": "amorphous SiO₂ with 4.1 OH per nm²", "series": ["Adsorption of the hydrides of Si, P, S and Cl on amorphous SiO₂ with 4.1 OH per nm², changing the element", "Adsorption of the chlorosilanes on amorphous SiO₂ with 4.1 OH per nm², changing the number of Cl", "Adsorption of the methylsilanes on amorphous SiO₂ with 4.1 OH per nm², changing the number of methyl groups", "Adsorption of the dimethylaminosilanes on amorphous SiO₂ with 4.1 OH per nm², changing the number of amino groups", "Adsorption of SiHx on amorphous SiO₂ with 4.1 OH per nm², changing the number of H", "Adsorption of the compounds SiX4 on amorphous SiO₂ with 4.1 OH per nm², changing the ligands", "Adsorption of the compounds MH4 on amorphous SiO₂ with 4.1 OH per nm², changing the central atom M", "Adsorption of SiH4 on hydroxylated amorphous oxides, changing the oxide", "Adsorption of SiH4 on hydroxylated SiO₂, changing its form and face", "Adsorption of SiH4 on the metals, nitrides and oxides that meet in selective deposition, changing the surface", "Adsorption of SiH4 on amorphous SiO₂, changing how the surface is ended"], "definition": "The energy of the slab with one adsorbate, less those of the relaxed clean slab and the free adsorbate, so that a negative one means binding. It has no zero-point, thermal or spin–orbit term.", "slab": "The slab was cut from a glass that the learned potential PET-MAD-S 1.6 quenched from the melt, and that r²SCAN+rVV10 relaxed to zero stress. Its lower part is held, and the cut bonds there are capped with H or OH. That potential chose which silanols to condense, and annealed the top, and r²SCAN+rVV10 then chose among several forms. Its cell has 60 O, 29 Si and 12 H, and one adsorbate on one side, which is 0.69 per nm².", "structures": "A value beyond DFT is from single points on r²SCAN+rVV10's lattice and structures, and not at its own minimum. The structure with the adsorbate is the lowest found in which it stays whole, from poses that learned potentials proposed. No atom of it is within bonding distance of the surface, and it has no ordinary hydrogen bond.", "methods": {"RPA": "Exact exchange and the RPA's correlation on PBEsol's orbitals, with PAW, cutoffs of 570 eV for the orbitals and 200 eV for the response, and the DFT code's own corrections for that cutoff and for the mesh. It takes the whole slab, without spin, in a cell 22 Å high, with the Γ point, and the free adsorbate in a box. rSE adds renormalised single excitations.", "CCSD(T)-corrected": "The slab's value in RPA+rSE, plus CCSD(T)'s less RPA+rSE's on the slab's atoms that lie round the adsorbate, which are cut alike from the clean slab. With H on their 16 cut bonds they make a cluster of 3 separate pieces, H14O9Si6, H4OSi and H2O. CCSD(T) is MP2, extrapolated from triple- and quadruple-zeta sets with half of the counterpoise correction, plus its difference from MP2 in the smaller set, with frozen cores, frozen natural orbitals and a tolerance of 1 meV. The sets are correlation-consistent, with diffuse functions on O. The cluster's RPA is extrapolated like its MP2, and its functionals take the larger set.", "the functionals": "Plane-wave PAW DFT, with a dipole correction and Gaussian smearing of 0.01 eV, extrapolated to none. r²SCAN+rVV10 relaxed the slabs at a cutoff of 570 eV with the Γ point. rev-vdW-DF2, RPBE-D3, HSE06-D3 and ωB97M-V are self-consistent single points on those structures, at 510 eV (570 for ωB97M-V). D3 is the dftd3 library's, with zero damping for RPBE and Becke–Johnson damping for HSE06. The free adsorbate is in a box, at Γ. The DFT code's cutoffs are the middle of a smooth edge, and its single points have its search for lower electronic states. The slab's runs have no spin, and that with the adsorbate was tested for a magnetic state."}, "known_errors": {"beyond DFT": "This sort of face and adsorbate is unchecked against measurements. Against 14 measured energies of small molecules on hydroxylated silica, CCSD(T)-corrected erred by 0.43 eV (79%) on average, nearly all by binding too strongly, which missed our marks; r²SCAN+rVV10 erred by 0.51 eV (95%) in the same cases. All but one set a powder against the best site of one patch of glass, which is a hollow or a strained Si. In tests of convergence alone, a finer mesh or a higher response cutoff moved the RPA by 0.01 eV (1%) on average. A larger cluster moved the corrected value by 0.01 eV (1%). It also keeps the difference between RPA+rSE in plane waves and in Gaussians, which was 0.02 eV (2%) on average and 0.09 eV at most.", "the functionals": "Against 14 measured energies of small molecules on hydroxylated silica, r²SCAN+rVV10 failed our check. It missed them by 0.51 eV on average (95% of their mean), mostly binding too strongly, and changes between like cases by 0.30 eV (326%). The other methods' errors in the energies were 83% in rev-vdW-DF2, 78% in RPBE-D3, 101% in HSE06-D3 and 93% in ωB97M-V. All but one of those cases set a powder against the best site of a small patch of glass, which has deep hollows and strained Si. They leave out additions across a Si–O bond, by a rule made after the first results. On quartz, the one crystal, r²SCAN+rVV10's error was 5%. None of those adsorbates had Si. In 76 adsorptions of molecules on silicon and, less often, its oxide and nitride, mostly weak ones, the mean differences from our values corrected to CCSD(T) were 8% (0.05 eV) for r²SCAN+rVV10, 10% for rev-vdW-DF2, 12% for ωB97M-V, 15% for RPBE-D3 and 17% for HSE06-D3. In 70 random cases, two searches that were at least as thorough as this one differed by over 0.05 eV in five (by up to 1.2 eV, or about 50%), and in a sixth only one of them found a minimum with the molecule whole. So a lower structure is missed in a few per cent or more. In 25 cases, 1.3 to 2 times the area moved the energy by 0.02 eV on average (1%), and 0.19 at most. In 27 cases on nine crystalline faces, a slab half as thick again moved it by 0.01 eV on average (1%) and 0.08 at most, but on rutile TiO₂(110) the thickness moved it by up to 0.3 eV (12%). "}, "notes": ["This is one patch of 1.5 nm² of one glass, whose sites differ from each other and from other patches'. It has strained small rings, and hollows about 5 Å deep.", "The energies here count from a higher, metastable form."], "adsorption_energy_eV": {"CCSD(T)-corrected": -0.29, "RPA+rSE": -0.31, "RPA": -0.23, "r²SCAN+rVV10": -0.33, "rev-vdW-DF2": -0.31, "RPBE-D3": -0.31, "HSE06-D3": -0.41, "ωB97M-V": -0.37}, "agreement": "All the methods agree on the sign.", "parts_of_RPA+rSE_eV": {"without_correlation": 0.22, "RPA_correlation": -0.45, "single_excitations": -0.08}, "the_cluster": {"adsorption_energy_on_it_alone_eV": {"r²SCAN+rVV10": -0.25, "ωB97M-V": -0.27, "Hartree–Fock": 0.12, "MP2": -0.22, "RPA": -0.17, "RPA+rSE": -0.25, "CCSD(T)": -0.23}, "the_slab's_CCSD(T)_value_with_r²SCAN+rVV10_in_place_of_RPA+rSE_eV": -0.31, "whole_counterpoise_correction_of_extrapolated_MP2_eV": 0.005, "largest_T1_diagnostic": 0.012, "structure": {"about": "In Å, with z along the outward normal. The cluster's last 16 H are its caps.", "adsorbate": ["Si 0.00 0.00 0.00", "H 0.47 -0.13 -1.40", "H 0.97 -0.63 0.93", "H -1.30 -0.71 0.12", "H -0.20 1.42 0.35"], "cluster": ["O -0.16 1.18 -3.96", "Si 0.66 2.56 -3.62", "Si 3.36 1.24 -3.56", "O 2.11 2.15 -3.04", "O -2.60 -1.27 -2.88", "O -0.34 3.41 -2.68", "O 3.65 0.21 -2.36", "Si -3.12 0.28 -2.79", "Si -0.93 4.43 -1.57", "Si 3.95 0.61 -0.80", "O -2.02 3.66 -0.65", "Si 3.08 -3.99 -0.65", "Si -3.13 2.61 -1.16", "O -2.33 1.34 -1.83", "O 2.82 1.55 -0.16", "H 2.74 2.49 -0.40", "O 4.05 -0.75 0.09", "H 4.95 -0.94 0.40", "O 3.00 -3.09 0.66", "H 3.22 -2.15 0.55", "O -5.22 -0.54 0.31", "H -4.47 -1.11 0.43", "H -0.92 1.18 -4.55", "H 0.99 3.35 -4.83", "H 3.05 0.63 -4.88", "H 4.58 2.04 -3.79", "H -2.84 -2.01 -3.45", "H -2.91 0.88 -4.13", "H -4.49 0.29 -2.24", "H -1.47 5.66 -2.20", "H 0.19 4.79 -0.66", "H 5.28 1.26 -0.77", "H 2.85 -3.17 -1.87", "H 2.02 -5.03 -0.59", "H 4.32 -4.81 -0.71", "H -4.01 3.39 -2.07", "H -4.05 1.96 -0.19", "H -5.17 0.22 -0.28"]}}, "run_times": ["r²SCAN+rVV10 and ωB97M-V on capped clusters or the free adsorbate, in a quadruple-zeta basis, in the DFT code (43 atoms): 10 s on one H100.", "r²SCAN+rVV10 and ωB97M-V on capped clusters or the free adsorbate, in a quadruple-zeta basis, in the DFT code (5 atoms): 3 s on 16 vCPUs (AMD EPYC).", "MP2 on capped clusters or the adsorbate, in triple- and quadruple-zeta bases, in the DFT code (43 atoms): 83 s on one H200.", "MP2 on capped clusters or the adsorbate, in triple- and quadruple-zeta bases, in the DFT code (5 atoms): 3 s on 16 vCPUs (AMD EPYC).", "the RPA on PBEsol's orbitals, for capped clusters or the adsorbate, in triple- and quadruple-zeta bases, in the DFT code (38 atoms): 93 s on one H200.", "the RPA on PBEsol's orbitals, for capped clusters or the adsorbate, in triple- and quadruple-zeta bases, in the DFT code (5 atoms): 4 s on 16 vCPUs (AMD EPYC).", "CCSD(T) on capped clusters or the free adsorbate, in a triple-zeta basis, in the DFT code (43 atoms): 26 s on one H100.", "CCSD(T) on capped clusters or the free adsorbate, in a triple-zeta basis, in the DFT code (5 atoms): 2 s on 16 vCPUs (AMD EPYC).", "the RPA on PBEsol's orbitals, in the DFT code, 2 runs (101 to 106 atoms): 56 to 61 s each on one H200.", "the RPA on PBEsol's orbitals, for the free adsorbate, in the DFT code (5 atoms): 13 s on one H200."]}